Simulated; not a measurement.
{"formula": "CsMgPdF6", "space_group": "Imma", "property": "band gap", "method": {"name": "HSE06, without phonons or spin–orbit coupling", "program": "dft", "known_error": "In our one test on a magnet of a 4d or 5d metal HSE06's gap was about 2 eV wider than the measured one, and in 44 magnetic insulators of 3d metals it missed by 0.7 eV on average."}, "notes": ["Whether the gap is direct is judged in the zone of the magnetic cell, which is twice as large as the crystal's primitive cell and folds its bands.", "Excitations within a partly filled d shell can absorb light far below this gap.", "The remaining notes are on the crystal's structure and ground state.", "r²SCAN can choose the wrong magnetic order, or give one to a crystal that really has none."], "structure": {"cell": {"a": 7.189, "b": 7.832, "c": 10.274}, "sites": [["Cs", "4e", 0, 0.25, 0.6096], ["Mg", "4c", 0.25, 0.25, 0.25], ["Pd", "4a", 0, 0, 0], ["F", "4e", 0, 0.25, 0.3117], ["F", "4e", 0, 0.25, 0.9138], ["F", "16j", 0.1996, 0.063, 0.1206]], "relaxed_in": "r²SCAN", "starting_structure": "a calculated one from the Alexandria database"}, "values": {"band_gap_eV": 2.75, "gap_type": "direct", "least_direct_gap_eV": 2.75, "sizes_of_the_largest_moments_within_atomic_spheres_μB": {"Pd": 0.6}}, "ground_state": {"method": "r²SCAN", "program": "dft", "energy_above_hull_meV_per_atom": 22, "band_gap_eV": 0.98, "magnetic_order": "antiferromagnetic"}, "run_times": {"this_property": ["HSE06 single point with band energies (36 atoms, 18 k-points, bands at 6 k-points, spin-polarised): 84 s on 32 vCPUs (Intel Xeon)."]}}